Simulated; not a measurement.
{"formula": "Y2RhIrGe2", "space_group": "Pmc2_1", "property": "electric field gradients and quadrupole couplings", "method": {"name": "r²SCAN", "program": "dft", "known_error": "These runs use's own PAW data, which differ from the ground state's."}, "notes": ["The gradients are for atoms at rest. Vzz is the tensor's principal value of largest size. A coupling is the size of eQVzz/h, for the isotope's tabulated quadrupole moment Q (Stone, IAEA, INDC(NDS)-0833, 2021). A site's number counts its element's sites in the structure's order.", "Spin–orbit coupling is left out, which can move the gradients at and beside Ir. In our tests it moved some heavy elements' by next to nothing, and Bi's in Bi₂Se₃ by over half."], "values": {"sites": {"Y1": {"Vzz_1e21_V_per_m2": 2.42, "asymmetry": 0.61}, "Y2": {"Vzz_1e21_V_per_m2": -5.03, "asymmetry": 0.66}, "Rh": {"Vzz_1e21_V_per_m2": 5.11, "asymmetry": 0.62}, "Ir": {"Vzz_1e21_V_per_m2": 14.0, "asymmetry": 0.63, "Vzz_axis": "at 89° to its shortest bond (to Ge)", "isotope": "191Ir", "quadrupole_coupling_size_MHz": 276, "highest_NQR_line_MHz": 147}, "Ge1": {"Vzz_1e21_V_per_m2": 4.43, "asymmetry": 0.45, "isotope": "73Ge", "quadrupole_coupling_size_MHz": 21.0, "highest_NQR_line_MHz": 3.44}, "Ge2": {"Vzz_1e21_V_per_m2": 3.88, "asymmetry": 0.53, "isotope": "73Ge", "quadrupole_coupling_size_MHz": 18.4, "highest_NQR_line_MHz": 2.99}}}, "structure": {"cell": {"a": 4.296, "b": 7.559, "c": 6.904}, "sites": [["Y", "2a", 0, 0.0559, 0], ["Y", "2b", 0.5, 0.4439, 0.0055], ["Rh", "2a", 0, 0.317, 0.3488], ["Ir", "2b", 0.5, 0.1841, 0.6623], ["Ge", "2a", 0, 0.3564, 0.7117], ["Ge", "2b", 0.5, 0.1428, 0.2956]], "relaxed_in": "r²SCAN", "starting_structure": "a guess, made by putting other elements into another crystal's structure, and relaxing or resizing it with learned potentials"}, "ground_state": {"method": "r²SCAN", "program": "dft", "energy_above_hull_meV_per_atom": 0, "magnetic_order": "none"}, "notes_on_the_results": {"notes": ["By Löwdin's projections in the DFT code, Ir's d orbitals hold 8.06 electrons, and dxy + dx²−y² − (dxz + dyz)/2 − dz² is +0.08, with z along the axis of Vzz. These counts move charge from anions to cations, so they compare only between sites with like neighbours, and to about 0.03 electron. A positive imbalance makes Vzz more positive, but uneven p orbitals, which aren't counted, often outweigh it.", "The gradient at Ir is less sure than the known error says.", "At Y1, Y2, Rh, Ge1 and Ge2, a coarser mesh of k-points may change the gradient by up to a quarter, or by 0.04 × 10²¹ V/m² where it is small."]}, "run_times": {"this_property": ["r²SCAN single point with electric field gradients (12 atoms, 840 k-points): 1.8 min on 4 vCPUs (Intel Xeon).", "r²SCAN single point with electric field gradients on a coarser k-mesh as a check (12 atoms, 400 k-points): 32 s on 4 vCPUs (Intel Xeon).", "r²SCAN single point (12 atoms, 400 k-points): 25 s on 16 vCPUs (AMD EPYC).", "Together these used 16 vCPU-minutes."]}}